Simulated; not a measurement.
{"formula": "Zn2SnO4", "space_group": "Cmmm", "property": "point defect", "of": {"defect": "Sb on Sn's site"}, "method": {"name": "HSE06 supercell at one k-point, with the atoms held where r²SCAN left them after a search in PBEsol, and corrected for its size", "program": "VASP 6.6.1, with our DFT code for the band gap and the permittivities, and pydefect 0.10.1 for the correction"}, "notes": ["Charges from +1 to −1 were calculated, in a supercell of 63 atoms whose images lie 9.5 Å apart. There, at one mean-value k-point, away from Γ, VASP relaxed eleven defect structures with PBEsol, and then, with r²SCAN, the best at each charge that the defect held. A relaxation stops, often at its first step in the second functional, once it is predicted to gain under 4 meV more in the first or 8 meV in the second, and that gain is counted. One that runs out of steps may have up to 50 meV left. The size correction (after Kumagai and Oba) uses a static permittivity of 9 to 41 by axis.", "Only the nearest neighbours are listed, so longer bonds may be left out.", "The remaining notes are on the crystal's structure and ground state.", "The gap of an oxide of Zn, Cd, In or tetravalent Sn in r²SCAN is often half the real one."], "caution": "Some of these results are doubtful; see the notes after them.", "structure": {"cell": {"a": 5.701, "b": 8.912, "c": 3.222}, "sites": [["Zn", "4i", 0, 0.163, 0], ["Sn", "2c", 0.5, 0, 0.5], ["O", "4g", 0.2533, 0, 0], ["O", "4j", 0, 0.2759, 0.5]], "relaxed_in": "r²SCAN", "starting_structure": "a guess, made by putting other elements into another crystal's structure, and relaxing or resizing it with learned potentials"}, "values": {"host_band_gap_eV": 2.48, "stable_charges": [1, 0], "transition_levels": [{"charges": "+1/0", "above_valence_band_eV": 2.47, "below_conduction_band_eV": 0.01, "kind": "shallow donor"}]}, "ground_state": {"method": "r²SCAN", "program": "our DFT code", "energy_above_hull_meV_per_atom": 51, "magnetic_order": "none"}, "notes_on_the_results": {"notes": ["VASP then ran HSE06 on two of the defect's structures and on the perfect cell, with the atoms held. Those are the states that were stable in r²SCAN or might become so, and the hybrid hasn't tested any other charge. The valence-band top is the perfect cell's highest level, moved by r²SCAN's step from its k-point to the true top, and the gap of 2.5 eV is HSE06's by our DFT code. These values leave out spin–orbit coupling, which hardly changes the ground state's gap.", "As the Fermi level rises through the gap, the defect's charge goes from +1 to 0. (+1/0) is shallow: no deeper state of its electron was found, and a hydrogen-like model with a calculated band mass of 0.21 free-electron masses binds it by roughly 0.012 eV. No negative state was found to be stable in the gap.", "Counting from the valence-band top, the study from r²SCAN's energies, in the same gap, has (+1/0) shallow, about 0.012 eV from the conduction-band bottom by a hydrogen-like model.", "At a charge of +1, it has 6 O at 1.94 to 2.05 Å, where Sn had 6 O at 2.00 to 2.14 Å.", "In HSE06 some of the charge is in a band at a charge of 0, so that state is left out.", "At a charge of −1 the extra electrons spread widely from each of the search's usual starting structures that settled in PBEsol, whose conduction band lies too low. So four distorted starting structures were relaxed again at a k-point where that band lies 1.27 eV higher. The lowest structure that kept those electrons localised was relaxed in r²SCAN at the usual k-point, but gave no such state there. A DX centre isn't ruled out.", "These further numbers aren't settled. A state at a charge of 0 isn't counted, since some of the charge is in a band. If it is counted, then by HSE06's own states, at +1 and 0, (+1/0) lies 0.55 eV inside the conduction band. The energy of so spread an electron depends on the cell. At its one k-point, the perfect crystal's lowest empty level lies 0.96 eV above the conduction-band bottom, and the electron gains up to 0.18 eV by exchange with itself.", "A shallow level's depth isn't the hybrid's own, since the model takes its mass and permittivity from the study in r²SCAN. HSE06 often makes so wide a gap too narrow, by a few tenths of an eV or, in the widest, by over 2 eV, so levels may lie further from one edge or both than is given, and one just inside the true gap may be missed.", "The remaining notes are on the crystal's structure and ground state.", "Another structure of this formula, one from the Materials Project in space group Imma, lies 32 meV per atom below the crystal."], "on_the_method": {"known_error": "Twenty donors' levels were 0.13 eV from measured ones on average, but the eight deeper than 0.1 eV were 0.3 off and the worst 1.2."}}, "run_times": {"this_property": ["Our DFT code, r²SCAN single point (7 atoms, 120 k-points): 4 s on 4 vCPUs (AMD EPYC).", "Our DFT code, HSE06 single point with band energies (7 atoms, 225 k-points, bands at 3 k-points): 39 s on 16 vCPUs (AMD EPYC).", "Our DFT code, r²SCAN single point with band energies (7 atoms, 250 k-points, bands at 4 k-points): 6 s on 4 vCPUs (AMD EPYC).", "Our DFT code, r²SCAN DFPT Γ-point phonons, permittivity and Born charges with their ground state (7 atoms, 288 k-points, further k-points of its own for the field's response): 37 s on 16 vCPUs (AMD EPYC).", "pydefect, finite-size charge corrections, 13 runs: 2 to 3 s each on 4 vCPUs (AMD EPYC), summing to 35 s.", "Its runs, timed or not, include those on the perfect crystal, and the semilocal search for the defect's structures."]}}